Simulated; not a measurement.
{"formula": "FeGaF5", "space_group": "Immm", "property": "electric field gradients and quadrupole couplings", "method": {"name": "r²SCAN+U (U = 2.5 eV on Fe)", "program": "dft", "known_error": "In our tests on 74 crystals, none a known magnet or with a U, 83 quadrupole couplings lay typically 10% from the measured ones, but small ones can be far off, and in four salts with nearly degenerate d orbitals Fe's Mössbauer splittings were mostly 1.6 to 3 times too large."}, "notes": ["The gradients are for atoms at rest. Vzz is the tensor's principal value of largest size. A coupling is the size of eQVzz/h, for the isotope's tabulated quadrupole moment Q (Stone, IAEA, INDC(NDS)-0833, 2021). A site's number counts its element's sites in the structure's order.", "The gradients are those of the magnetic state, whose order, uneven filling of the orbitals or slight distortion can give a site a gradient or an asymmetry that the structure's symmetry forbids. Where it makes a site's atoms differ, the largest is given. An NQR line leaves out the hyperfine field of that order, which would split it.", "The remaining notes are on the crystal's structure and ground state.", "In our tests on five chlorides and bromides, the gap in r²SCAN with a U was up to 1.5 eV too narrow. We have tested no fluoride, whose gap may be several eV too narrow.", "r²SCAN+U can choose the wrong magnetic order, or give one to a crystal that really has none."], "caution": "Some of these results are doubtful; see the notes after them.", "values": {"sites": {"Fe": {"Vzz_1e21_V_per_m2": 11.4, "asymmetry": 0.6}, "Ga": {"Vzz_1e21_V_per_m2": -1.02, "asymmetry": 0.85, "Vzz_axis": "along b (towards a neighbouring F)", "isotope": "69Ga", "quadrupole_coupling_size_MHz": 4.21, "highest_NQR_line_MHz": 2.34}, "F1": {"Vzz_1e21_V_per_m2": 15.1, "asymmetry": 0.13}, "F2": {"Vzz_1e21_V_per_m2": -8.44, "asymmetry": 0.79}, "F3": {"Vzz_1e21_V_per_m2": 13.5, "asymmetry": 0.04}}}, "structure": {"cell": {"a": 3.707, "b": 6.289, "c": 7.632}, "sites": [["Fe", "2a", 0, 0, 0], ["Ga", "2c", 0.5, 0.5, 0], ["F", "2d", 0.5, 0, 0.5], ["F", "4h", 0, 0.3004, 0.5], ["F", "4i", 0, 0, 0.2535]], "relaxed_in": "r²SCAN+U (U = 2.5 eV on Fe)", "starting_structure": "a calculated one from the Alexandria database"}, "ground_state": {"method": "r²SCAN+U", "program": "dft", "energy_above_hull_meV_per_atom": 27, "magnetic_order": "antiferromagnetic"}, "notes_on_the_results": {"notes": ["By Löwdin's projections, Ga's p orbital along the axis of Vzz holds 0.37 electrons, and the two across it 0.36 each on average. These counts move charge from anions to cations, so they compare only between sites with like neighbours, and to about 0.03 electron. In our tests an imbalance of under 0.2 electron followed the gradient poorly.", "Where the asymmetry is near 1, Vzz's sign and axis say little.", "The remaining notes are on the crystal's structure and ground state.", "The electrons with a U may settle in several states, and this is the lowest that a search found in this cell."]}, "run_times": {"this_property": ["r²SCAN+U single point with electric field gradients (14 atoms, 250 k-points, spin-polarised): 16 s on 16 vCPUs (AMD EPYC).", "r²SCAN+U single point (14 atoms, 250 k-points, spin-polarised): 14 s on 16 vCPUs (AMD EPYC).", "Together these used 8.0 vCPU-minutes."]}}